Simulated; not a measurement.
{"fragment": "Rh(C2H4)2(acac)", "formula": "RhC9H15O2", "covered_by": "Si*, 25 in the cell, or 15.9 a nm²", "abbreviations": {"acac": "acetylacetonate, C5H7O2"}, "face": "Rh(111)", "about": "Part of a network of reactions for the thermal atomic layer deposition of Rh on itself. The slab was cut from the crystal at rev-vdW-DF2's lattice (a = 3.811 Å), and is 6.6 Å thick, with its lowest 50% of atoms held. In rev-vdW-DF2's tests of this slab with Cl, CO and an adatom, a finer k-mesh than the energies' moved an energy of adsorption by up to 0.01 eV (0.6%), a wider cell (where the site was the same) by 0.04 eV (2.1%), and more held layers by 0.06 eV (3.0%), where the percentages are of those energies' mean size. The clean slab has no moment in rev-vdW-DF2, but r²SCAN+rVV10 has a magnetic state that is 3 meV an atom lower, which isn't used.", "method": "Plane-wave PAW DFT in our DFT code. rev-vdW-DF2 made the structures and vibrations, from starts that learned potentials proposed, and r²SCAN+rVV10, optB88-vdW and RPBE are single points on those structures. optB88-vdW is close kin to rev-vdW-DF2, so their agreement shows little. RPBE has no dispersion, so it binds large fragments too weakly, to the slab and to each other. A star marks what is adsorbed. Energies are electronic, with no zero-point energy unless they say so. PET-MAD ran with D3 dispersion. The slab is Rh100, with its lowest 50 atoms held, in a cell of 1.57 nm² by 27.5 Å, with a dipole correction. Its k-mesh is 2×2 shifted for structures and 3×3 for energies, which are extrapolated from a Gaussian smearing of 0.2 eV. Each energy had a search for lower electronic states. rev-vdW-DF2's also tested for a magnet, and the other methods have spin only where it found one. In a bond or a structure the slab's atoms are marked (s) and the layer's (l), and z is from the slab's highest atom under the layer alone. Atoms count as bonded within 1.22 times the sum of their covalent radii plus 0.1 Å, and hollows of different stacking aren't told apart. Wavenumbers are with the slab held still, so by the reduced mass the stretch of a bond to one of its atoms is too low, by up to about half where that atom is much the lighter. The layer is held still too, so the stretch of a heavy atom's bond to one of its light atoms can be several times too low. The layer serves as the surface. Its atoms stay near their places in the lowest arrangement found in which all touch the slab, and none of the slab's moves by over about 1.8 Å. Each energy is taken against that layer alone. Whatever the equation names is added to the whole layer. Whether such a layer would form, or last at a process's temperature, isn't tested here.", "the_layer_alone_in_rev-vdW-DF2": {"copies_by_their_bonds": {"Si to 3 Rh": 25}, "contacts_of_bonding_length_between_copies": {"Si–Si": 75}}, "known_errors": ["Against 9 binding energies of H, O and small molecules on Ru, Rh and Ir, derived from measurements, the mean absolute error was 0.33 eV (29% of the mean size) in rev-vdW-DF2, 0.49 (43%) in r²SCAN+rVV10, 0.33 (29%) in optB88-vdW and 0.29 (25%) in RPBE. In rev-vdW-DF2, all of them were too strong. RPBE's error is mostly that of NH₃ and two alkanes, which it binds too weakly or not at all. In rev-vdW-DF2, 7 differences between them of over 0.2 eV (0.61 on average) were 25% off, and 100% had the right sign. So rev-vdW-DF2 missed our pass mark (0.2 eV and 25%, with differences under 50% off and 85% right in sign). Trends between faces are barely tested. No measured case had a halogen, a precursor or a large ligand, or was on Mo or a compound.", "In all 26 whole reactions that were checked against tabulated enthalpies (of metal halides, carbonyls and RuO₄), all four methods put the way from the gaseous precursor to the film too far uphill, by a mean 1.6 to 1.9 eV a molecule (47% to 57% of the mean size). Their spread doesn't show this error, and how it's shared among the steps is unknown.", "That check is of clean faces. Among spectators only two values were checked, water's binding among O on Ru and CO's barrier to burning among O on Rh (with 0.44 of a layer, against the measured 0.5), and the mean absolute error was 0.18 eV (20% of the mean size) in rev-vdW-DF2, 0.33 (37%) in r²SCAN+rVV10, 0.18 (21%) in optB88-vdW and 0.27 (30%) in RPBE. These are too few for a pass.", "A lower arrangement may exist. A fragment that is no step's reactant has seldom had such a start.", "Of 161 random states and tops on covered faces, a search twice as long from another seed found one lower by over 0.1 eV for 29 (18%), by 1.12 eV at most, and only a higher one for 25. It found one for 1 of the 2 that had none.", "In 14 random cases with no spin in the narrower cells, VASP's r²SCAN+rVV10 gave the saddles' heights over their two ends within 0.008 eV of this program's on average (1.0% of their mean size), and 0.04 eV at worst."], "search": "The learned potential PET-MAD relaxed 112 starts, and then 96 changes to the lowest. The starts brought the free molecule down onto the layer, so a lower form may lie behind a barrier. Another learned potential relaxed the lowest again, with more starts. DFT relaxed 4 of the proposed structures.", "reaction": "Rh(C2H4)2(acac)(g) → Rh(C2H4)2(acac)*", "its_energy_eV": {"covered": {"rev-vdW-DF2": -1.0, "r²SCAN+rVV10": -1.06, "optB88-vdW": -1.21, "RPBE": 0.5, "range": "1.71 eV, 181% of their mean size (0.21 eV without RPBE)", "signs": "differ, but only by RPBE's"}, "clean": {"rev-vdW-DF2": -2.46, "r²SCAN+rVV10": -3.12, "optB88-vdW": -2.48, "RPBE": 0.47}}, "rise_from_the_clean_face_eV": {"rev-vdW-DF2": 1.46, "r²SCAN+rVV10": 2.06, "optB88-vdW": 1.28, "RPBE": 0.03, "range": "2.03 eV, 168% of their mean size (0.78 eV without RPBE)", "signs": "too near zero to tell"}, "in_rev-vdW-DF2": {"bonded": "no bond to the slab", "bonded_on_the_clean_face": "Rh to 2 Rh; C to 1 Rh (×3); O to 1 Rh (×2)", "bonds_to_the_slab_Å": "none, and the nearest contact is 2.91 Å", "own_bonds_Å": {"Rh1–C2": 2.13, "Rh1–C5": 2.12, "C2–C5": 1.4, "Rh1–C8": 2.12, "Rh1–C11": 2.13, "C8–C11": 1.4, "C14–C18": 1.51, "Rh1–O19": 2.04, "C18–O19": 1.28, "C18–C20": 1.41, "C20–C22": 1.41, "C22–C23": 1.51, "Rh1–O27": 2.04, "C22–O27": 1.28}, "bader_charge_e": 0.02, "bader_charges_e": {"Rh1": 0.72, "C2": -0.09, "C5": -0.07, "C8": -0.07, "C11": -0.09, "C14": 0.01, "C18": 0.75, "O19": -1.09, "C20": -0.06, "C22": 0.74, "C23": 0.01, "O27": -1.09}, "work_function_eV": {"the_layer_alone": 5.15, "with_it": 4.67}, "wavenumbers_cm-1": "19 22 28 37 67 79 85 103 106 127 138 143 171 178 191 215 227 254 275 281 398 403 422 436 472 495 530 605 643 674 677 712 780 804 810 917 921 927 929 931 955 957 984 996 1006 1010 1011 1183 1186 1190 1227 1237 1251 1340 1343 1381 1406 1408 1415 1420 1421 1434 1487 1498 1506 1522 2936 2940 2996 3000 3003 3003 3026 3028 3035 3037 3079 3081 3097 3108 3113", "structure_Å": "Rh1 0.00 0.00 5.69; C2 0.87 -1.91 5.35; H3 0.14 -2.65 5.01; H4 1.72 -1.76 4.68; C5 0.99 -1.58 6.70; H6 0.36 -2.06 7.46; H7 1.93 -1.16 7.08; C8 -1.78 -0.54 6.72; H9 -1.62 -1.36 7.42; H10 -2.17 0.39 7.15; C11 -1.95 -0.79 5.35; H12 -1.93 -1.81 4.96; H13 -2.47 -0.07 4.72; C14 3.60 2.39 5.49; H15 3.80 3.38 5.06; H16 3.92 2.40 6.55; H17 4.19 1.62 4.98; C18 2.13 2.04 5.45; O19 1.88 0.78 5.50; C20 1.19 3.08 5.40; H21 1.58 4.09 5.35; C22 -0.21 2.95 5.45; C23 -1.07 4.18 5.50; H24 -1.96 4.05 4.87; H25 -0.53 5.08 5.19; H26 -1.43 4.33 6.54; O27 -0.86 1.84 5.51"}, "notes": ["Rh(C2H4)2(acac)* is bound differently on the clean face (Rh to 2 Rh; C to 1 Rh (×3); O to 1 Rh (×2)), so the two faces' values are of unlike states."], "doubts": ["Some of these results are doubtful; see the notes after them."], "notes_on_the_results": {"doubts": ["On PET-MAD 12 of 112 starts of Rh(C2H4)2(acac)* on the clean face broke up, so it may split as it lands. Its state is only the lowest that stayed whole."]}, "run_times": ["a search for a fragment's layers with the learned potential PET-MAD (133 atoms): 6,800 s on 16 vCPUs (Intel Xeon).", "anneals by molecular dynamics, and relaxations with a learned potential, and not DFT (125 atoms): 88 s on one shared H100.", "relaxations with a learned potential, and not DFT, 2 runs (125 to 152 atoms): 2 to 37 s each on one shared H100.", "rev-vdW-DF2 relaxation of a slab in our DFT code, 8 runs (125 to 152 atoms): 75 to 1,405 s each on 16 vCPUs (AMD EPYC, Intel Xeon).", "rev-vdW-DF2 single point on a slab in our DFT code, with a search for lower electronic states, 3 runs (125 atoms): 78 to 1,546 s each on 16 vCPUs (AMD EPYC, Intel Xeon).", "a search for a fragment's poses with the learned potential PET-MAD (152 atoms): 1,344 s on 16 vCPUs (AMD EPYC).", "r²SCAN+rVV10 single point on a slab in our DFT code, with a search for lower electronic states, 2 runs (125 to 152 atoms): 351 to 544 s each on 16 vCPUs (AMD EPYC).", "optB88-vdW single point on a slab in our DFT code, with a search for lower electronic states, 2 runs (125 to 152 atoms): 103 to 269 s each on 16 vCPUs (AMD EPYC, Intel Xeon).", "RPBE single point on a slab in our DFT code, with a search for lower electronic states, 2 runs (125 to 152 atoms): 135 to 147 s each on 16 vCPUs (AMD EPYC, Intel Xeon).", "a run of our DFT code that needed more memory (152 atoms): 399 s on 16 vCPUs (AMD EPYC).", "rev-vdW-DF2 single point on a slab in our DFT code, with a search for lower electronic states (152 atoms): 848 s on 32 vCPUs (Intel Xeon).", "rev-vdW-DF2 force constants of an adsorbate by finite differences in our DFT code, 5 runs (152 atoms): 1,253 to 4,023 s each on 16 vCPUs (AMD EPYC, Intel Xeon)."]}